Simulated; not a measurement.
{"material": "amorphous SiO₂/largely crystalline HfO₂ with an oxide layer of B, at 3.6×10¹⁴ cations/cm²", "family": "thinner and thicker dipole layers between amorphous silica and largely crystalline hafnia", "design": {"dopant": "B", "codopant": null, "share": 50, "cations": 4}, "added_cations_1e14_per_cm2": {"B": 3.63}, "method": "Learned potentials made this structure. NEP89 quenched the two films, and PET-MAD relaxed them, and then, with every mass set to 25 u, melted the middle of the stack at 5000 K, held it at 3200 K for 4.5 ps, cooled it to 1400 K in 9 ps and then to 100 K, and relaxed it. r²SCAN at 500 eV (PAW, Γ point, dipole correction) then relaxed it for up to 12 steps, towards 0.12 eV/Å. Atoms tagged 0 stayed where the potentials put them, and those tagged 2 moved as one body. The undoped stacks' and crystalline oxides' values were calculated beforehand in the DFT code, with the same PAW files. A threshold shift is the vacuum step of a blank, which is the same stack with a layer of HfO₂, less this stack's. The blank's layer has as many cations as this one. What HSE06 adds to the blank is taken from a blank with eight. No cell was tested for whether bonds still join the silica to the hafnia.", "check_against_measurements": "At this dose the method failed its check. With La, Al and Y, mean shifts from the blank were 0.165 V off, where predicting no shift gives 0.166, though the three came out in the measured order. From the stack with no layer, which wasn't the check's zero, they were 0.05 V off. The measured values were interpolated or scaled from other doses, and the other elements and quantities are unchecked at this one. No measured shift was compared for B.", "limits": "There is no silicon channel, gate metal or fixed charge, and the layer was put at the interface by hand. The potentials have no explicit long-range electrostatics. PET-MAD's energies favour large dipoles more than r²SCAN's do, so it probably exaggerates differences between layers. The slab's free faces can set its gap. The melt's height is fixed by an assumed volume for each oxide, which the added thickness mostly repeats.", "note": "This is one small glass. Its step scatters from glass to glass by 0.6 to 1.2 V, depending on the layer, so only the mean of many is a prediction. A state's shares are as the DFT code divides it among the atoms, and another division would give other shares.", "zero_of_the_shifts": "The blank only adds HfO₂ to HfO₂, which should shift nothing, yet its vacuum step lies 0.21 ± 0.05 V from that of the stack with no layer, for an unknown cause. So the zero of these shifts is unsure by about that much, and those from the blank were mostly more negative than the measured ones. This layer's mean shift is negative from the blank and positive from the stack with no layer, so the calculation doesn't show which way it moves a threshold.", "threshold_shift_of_all_cells_V": {"mean": -0.098, "standard_error": 0.08, "cells": 127, "mean_from_the_stack_with_no_layer": 0.111}, "r2SCAN": {"vacuum_step_hafnia_less_silica_eV": -1.647, "slab_gap_eV": 4.32, "highest_filled_state_shares": {"Si": 0.01, "O": 0.95, "Hf": 0.02, "B": 0.02}, "lowest_empty_state_shares": {"Si": 0.0, "O": 0.4, "Hf": 0.6, "B": 0.0}, "threshold_shift_V": 0.495, "largest_force_left_eV_per_angstrom": 0.088, "dopants": {"B": {"effective_coordination_number": 2.99, "oxygen_bond_angstrom": 1.366, "share_of_its_oxygens_on_Si": 0.45, "share_of_its_oxygens_on_Hf": 0.45}}, "Si_O_Si_bridges": 43, "oxygens_on_one_Si": 10, "O_O_bonds": 0}, "structure_from_the_learned_potentials": {"cell_angstrom": [10.5, 10.5, 28.0], "elements": "Si O O O O Si O Si O O O O O O O O Si O O O O Si Si O Si Si Si Si O O O O O O O O O Si O O O Si Si O O O Si O Si Si Si Si O O Si O O O O O O O Si Si O O Si Si O Si O O Hf O O O Hf O O Hf O Hf Hf Hf O O O Hf Hf Hf O O O O O O O O O O O Hf O Hf Hf O O O Hf Hf O Hf O Hf O O O O O Hf Hf O O O O O Hf O O O O Hf Hf O Hf O O O O O O O Hf Hf O B O O O O B B B O", "tags": "1111100110011010000000000111011101111111110010011001101101101011000000012121111111212112121212121221222211211111112122222122211122122111222212221111111111", "positions_angstrom": [[1.656, 10.025, 11.642], [6.189, 3.754, 11.613], [8.228, 10.009, 12.889], [2.729, 8.84, 11.659], [4.036, 0.472, 10.336], [8.188, 0.898, 6.999], [1.486, 5.811, 5.35], [3.522, 1.596, 11.433], [0.255, 9.644, 12.314], [5.612, 6.841, 7.347], [10.018, 4.666, 8.609], [8.34, 3.415, 10.142], [8.514, 6.005, 14.482], [2.063, 1.444, 7.97], [8.857, 9.123, 10.474], [3.98, 1.221, 6.021], [5.26, 0.381, 6.592], [0.76, 6.857, 7.665], [5.217, 0.581, 8.193], [10.128, 4.132, 6.103], [8.543, 2.496, 7.326], [6.962, 6.324, 8.145], [1.515, 7.2, 6.259], [6.756, 0.891, 6.187], [4.861, 9.972, 9.301], [1.738, 4.276, 11.218], [9.693, 2.61, 10.577], [8.583, 1.078, 13.065], [9.312, 0.175, 6.025], [2.89, 3.09, 11.004], [8.143, 5.405, 11.842], [1.901, 5.075, 12.65], [3.102, 7.544, 6.473], [2.297, 0.879, 12.259], [4.776, 1.777, 12.409], [6.729, 7.345, 12.99], [6.249, 9.416, 9.947], [10.417, 1.3, 15.644], [1.462, 10.268, 10.084], [10.373, 1.757, 9.37], [6.688, 5.473, 9.554], [5.934, 2.778, 12.902], [1.259, 4.335, 6.064], [4.125, 8.691, 8.608], [1.642, 5.386, 9.982], [7.865, 5.227, 7.28], [2.407, 1.551, 6.34], [9.28, 7.592, 12.597], [8.117, 6.543, 12.978], [0.943, 5.465, 8.486], [9.067, 4.085, 7.358], [7.734, 9.167, 9.316], [7.287, 1.976, 13.335], [0.387, 9.993, 7.889], [9.258, 9.093, 12.036], [9.694, 1.163, 14.231], [1.448, 0.438, 5.644], [9.253, 1.532, 11.678], [5.452, 3.454, 14.265], [7.754, 7.709, 8.578], [0.289, 3.565, 11.264], [8.077, 10.421, 8.344], [7.315, 4.535, 10.751], [1.826, 6.081, 13.939], [0.643, 8.482, 5.707], [5.111, 9.277, 6.268], [0.287, 9.986, 6.266], [4.492, 8.036, 7.151], [2.027, 2.975, 5.606], [0.948, 0.635, 8.89], [1.867, 4.512, 7.567], [9.162, 1.545, 16.716], [8.478, 9.622, 21.111], [7.041, 8.107, 17.632], [4.597, 9.616, 22.598], [6.077, 2.652, 18.951], [10.078, 0.798, 18.488], [6.103, 9.7, 18.918], [8.727, 4.316, 17.087], [2.301, 6.147, 17.298], [6.055, 6.042, 18.677], [5.013, 7.83, 18.545], [0.644, 0.861, 22.208], [2.255, 9.52, 17.435], [7.363, 0.874, 20.828], [0.552, 0.074, 16.56], [8.774, 6.158, 18.935], [5.895, 0.868, 22.222], [4.84, 5.063, 15.189], [3.235, 6.106, 21.117], [3.567, 9.616, 19.003], [1.788, 9.608, 22.636], [3.704, 4.294, 16.941], [4.598, 6.11, 22.599], [6.246, 4.185, 16.869], [1.79, 6.106, 22.636], [3.668, 7.952, 17.074], [7.043, 6.122, 22.65], [1.793, 2.607, 22.635], [9.34, 6.906, 16.47], [4.648, 4.366, 20.634], [0.646, 7.859, 22.213], [4.644, 0.864, 20.636], [0.645, 4.359, 22.212], [2.286, 2.739, 17.149], [1.178, 7.822, 16.99], [4.601, 2.618, 22.591], [4.569, 8.185, 12.868], [7.42, 2.588, 17.382], [10.172, 7.694, 18.416], [3.244, 0.837, 17.078], [4.867, 0.936, 18.468], [2.784, 5.663, 15.193], [10.128, 4.355, 18.5], [9.89, 0.873, 20.624], [3.526, 2.642, 18.942], [9.895, 7.867, 20.629], [4.648, 7.858, 20.639], [9.848, 9.622, 22.582], [5.894, 4.368, 22.224], [8.481, 6.122, 21.117], [3.539, 6.096, 18.937], [7.366, 7.87, 20.832], [7.044, 2.62, 22.644], [7.04, 9.62, 22.641], [8.553, 9.605, 18.78], [4.952, 4.308, 18.579], [5.982, 6.487, 15.863], [2.117, 0.859, 20.82], [9.849, 6.117, 22.59], [8.764, 2.52, 19.008], [8.479, 2.623, 21.113], [3.234, 9.61, 21.119], [0.72, 9.564, 18.831], [7.45, 6.001, 17.109], [0.812, 6.149, 18.844], [9.892, 4.37, 20.628], [2.121, 7.857, 20.827], [7.365, 4.375, 20.833], [2.117, 4.358, 20.822], [1.146, 4.473, 17.151], [9.851, 2.618, 22.584], [5.896, 7.866, 22.226], [3.233, 2.61, 21.114], [2.312, 7.559, 13.538], [9.64, 6.408, 15.208], [6.199, 1.082, 16.992], [0.796, 2.377, 18.5], [0.37, 6.226, 14.666], [1.138, 2.33, 15.556], [5.383, 7.113, 13.112], [3.223, 8.153, 12.712], [7.271, 9.202, 18.384], [4.868, 5.907, 13.384]]}, "structure_after_r2SCAN": {"cell_angstrom": [10.5, 10.5, 28.0], "elements": "Si O O O O Si O Si O O O O O O O O Si O O O O Si Si O Si Si Si Si O O O O O O O O O Si O O O Si Si O O O Si O Si Si Si Si O O Si O O O O O O O Si Si O O Si Si O Si O O Hf O O O Hf O O Hf O Hf Hf Hf O O O Hf Hf Hf O O O O O O O O O O O Hf O Hf Hf O O O Hf Hf O Hf O Hf O O O O O Hf Hf O O O O O Hf O O O O Hf Hf O Hf O O O O O O O Hf Hf O B O O O O B B B O", "tags": "1111100110011010000000000111011101111111110010011001101101101011000000012121111111212112121212121221222211211111112122222122211122122111222212221111111111", "positions_angstrom": [[1.654, 9.932, 11.629], [6.149, 3.624, 11.504], [8.236, 9.856, 12.815], [2.72, 8.74, 11.577], [4.02, 0.434, 10.338], [8.188, 0.898, 6.999], [1.486, 5.811, 5.35], [3.473, 1.522, 11.442], [0.272, 9.492, 12.3], [5.612, 6.841, 7.347], [10.018, 4.666, 8.609], [8.31, 3.318, 10.074], [8.547, 5.865, 14.412], [2.063, 1.444, 7.97], [8.903, 9.072, 10.418], [3.98, 1.221, 6.021], [5.26, 0.381, 6.592], [0.76, 6.857, 7.665], [5.217, 0.581, 8.193], [10.128, 4.132, 6.103], [8.543, 2.496, 7.326], [6.962, 6.324, 8.145], [1.515, 7.2, 6.259], [6.756, 0.891, 6.187], [4.861, 9.972, 9.301], [1.701, 4.198, 11.178], [9.67, 2.548, 10.537], [8.592, 0.925, 12.965], [9.312, 0.175, 6.025], [2.815, 2.98, 10.969], [8.13, 5.224, 11.822], [1.912, 4.953, 12.616], [3.102, 7.544, 6.473], [2.297, 0.759, 12.297], [4.701, 1.73, 12.443], [6.737, 7.185, 12.934], [6.26, 9.425, 9.942], [10.442, 1.056, 15.548], [1.44, 10.283, 10.097], [10.368, 1.761, 9.309], [6.691, 5.445, 9.541], [5.953, 2.662, 12.812], [1.259, 4.335, 6.064], [4.125, 8.691, 8.608], [1.64, 5.345, 9.981], [7.865, 5.227, 7.28], [2.407, 1.551, 6.34], [9.28, 7.433, 12.483], [8.127, 6.396, 12.916], [0.943, 5.465, 8.486], [9.067, 4.085, 7.358], [7.74, 9.166, 9.305], [7.277, 1.8, 13.178], [0.387, 9.993, 7.889], [9.283, 8.953, 11.976], [9.679, 1.011, 14.151], [1.448, 0.438, 5.644], [9.292, 1.412, 11.605], [5.623, 3.37, 14.203], [7.754, 7.709, 8.578], [0.232, 3.532, 11.238], [8.077, 10.421, 8.344], [7.29, 4.433, 10.687], [1.853, 5.972, 13.882], [0.643, 8.482, 5.707], [5.111, 9.277, 6.268], [0.287, 9.986, 6.266], [4.492, 8.036, 7.151], [2.027, 2.975, 5.606], [0.948, 0.635, 8.89], [1.867, 4.512, 7.567], [9.205, 1.304, 16.638], [8.539, 9.367, 21.016], [7.084, 7.851, 17.564], [4.658, 9.36, 22.502], [6.127, 2.4, 18.86], [10.13, 0.554, 18.394], [6.159, 9.472, 18.823], [8.777, 4.076, 16.989], [2.327, 5.918, 17.221], [6.103, 5.798, 18.609], [5.059, 7.588, 18.449], [0.704, 0.605, 22.113], [2.304, 9.289, 17.329], [7.424, 0.618, 20.732], [0.571, -0.194, 16.434], [8.825, 5.906, 18.844], [5.956, 0.613, 22.126], [4.864, 4.905, 15.113], [3.296, 5.851, 21.022], [3.619, 9.364, 18.902], [1.849, 9.353, 22.54], [3.742, 4.062, 16.831], [4.658, 5.854, 22.503], [6.291, 3.963, 16.802], [1.851, 5.85, 22.54], [3.712, 7.707, 16.986], [7.104, 5.866, 22.554], [1.854, 2.352, 22.539], [9.371, 6.709, 16.414], [4.708, 4.11, 20.538], [0.707, 7.603, 22.117], [4.705, 0.608, 20.541], [0.706, 4.103, 22.116], [2.329, 2.502, 17.056], [1.218, 7.592, 16.913], [4.662, 2.362, 22.495], [4.595, 8.043, 12.707], [7.456, 2.353, 17.294], [10.219, 7.471, 18.326], [3.286, 0.604, 16.987], [4.917, 0.689, 18.362], [2.796, 5.508, 15.126], [10.169, 4.112, 18.405], [9.951, 0.617, 20.529], [3.576, 2.409, 18.84], [9.956, 7.612, 20.533], [4.709, 7.602, 20.544], [9.909, 9.366, 22.487], [5.955, 4.113, 22.128], [8.542, 5.866, 21.021], [3.591, 5.844, 18.843], [7.427, 7.614, 20.736], [7.104, 2.364, 22.548], [7.101, 9.364, 22.545], [8.609, 9.342, 18.683], [4.995, 4.066, 18.482], [6.02, 6.286, 15.8], [2.178, 0.603, 20.725], [9.91, 5.861, 22.494], [8.81, 2.274, 18.912], [8.54, 2.367, 21.017], [3.294, 9.354, 21.023], [0.786, 9.343, 18.737], [7.492, 5.766, 17.039], [0.849, 5.914, 18.748], [9.953, 4.115, 20.532], [2.182, 7.602, 20.732], [7.426, 4.12, 20.737], [2.178, 4.102, 20.726], [1.183, 4.23, 17.066], [9.912, 2.363, 22.489], [5.957, 7.61, 22.13], [3.294, 2.354, 21.018], [2.361, 7.434, 13.457], [9.669, 6.26, 15.137], [6.239, 0.846, 16.89], [0.846, 2.126, 18.403], [0.398, 6.128, 14.592], [1.172, 2.079, 15.48], [5.387, 6.971, 13.021], [3.243, 8.027, 12.599], [7.321, 8.955, 18.298], [4.844, 5.784, 13.33]]}, "run_times": ["melt and quench of 2 cells with the learned potential PET-MAD, 64 runs (154 atoms): 2,157 to 5,452 s each on 4 vCPUs (AMD EPYC, Intel Xeon).", "r²SCAN relaxation, 128 runs (154 atoms): 102 to 802 s each on 16 vCPUs (AMD EPYC, Intel Xeon).", "HSE06 single point, 4 runs (154 atoms): 323 to 417 s each on 16 vCPUs (AMD EPYC)."]}